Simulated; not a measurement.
{"formula": "LiGdP4O12", "space_group": "C2/c", "property": "infrared spectrum", "method": {"name": "r²SCAN, from the harmonic vibrations at Γ and the Born charges, with those charges from Berry phases, and with the electronic permittivity in HSE06", "program": "dft", "known_error": "In our tests of r²SCAN on 200 measured infrared and Raman lines of 41 crystals, half of the frequencies were within 1.6% and nine in ten within 7%, soft ones worst, but no intensity was compared with a measurement; none of those tests was on a magnet."}, "notes": ["In our tests HSE06's electronic permittivity was 5% below the measured one in MnO, and 7 to 25% below PBEsol+U's in four oxides.", "By symmetry, the optical modes are 26Ag + 28Bg, seen in Raman spectra alone; and 25Au + 26Bu, seen in infrared spectra alone.", "Only a few kinds of bond are examined in naming a mode's motion, so it may also stretch others.", "The lines are at their harmonic, transverse frequencies. Stability away from Γ wasn't calculated. Intensities are areas, averaged over directions and for a mole of the formula as it's written. A relative one has the largest as 100, and is null where symmetry forbids the line. Brackets give the direction of the field that is absorbed. Only the main shares of the kinetic energy are given.", "The remaining notes are on the crystal's structure and ground state.", "The gap in r²SCAN is typically 20 to 30% too narrow, by our tests.", "r²SCAN can choose the wrong magnetic order, or give one to a crystal that really has none."], "caution": "Some of these results are doubtful; see the notes after them.", "values": {"infrared_active_lines": 51, "strongest_line_cm-1": 1032, "its_intensity_km_per_mol": 2820, "total_intensity_km_per_mol": 13557, "highest_polar_longitudinal_frequency_cm-1": 1338, "lines": [{"frequency_cm-1": 69, "symmetry": "Bg", "relative_intensity": null, "raman_active": true, "kinetic_energy": "Gd 60%, O 27%"}, {"frequency_cm-1": 77, "symmetry": "Ag", "relative_intensity": null, "raman_active": true, "kinetic_energy": "O 40%, Gd 37%, P 22%"}, {"frequency_cm-1": 90, "symmetry": "Bg", "relative_intensity": null, "raman_active": true, "kinetic_energy": "O 59%, P 28%"}, {"frequency_cm-1": 97, "symmetry": "Bu (⊥ b)", "relative_intensity": 0, "raman_active": false, "kinetic_energy": "O 75%"}, {"frequency_cm-1": 110, "symmetry": "Bg", "relative_intensity": null, "raman_active": true, "kinetic_energy": "O 49%, Gd 46%"}, {"frequency_cm-1": 116, "symmetry": "Ag", "relative_intensity": null, "raman_active": true, "kinetic_energy": "O 70%, P 20%"}, {"frequency_cm-1": 122, "symmetry": "Ag", "relative_intensity": null, "raman_active": true, "kinetic_energy": "Gd 42%, O 37%, P 20%"}, {"frequency_cm-1": 122, "symmetry": "Bg", "relative_intensity": null, "raman_active": true, "kinetic_energy": "O 76%"}, {"frequency_cm-1": 126, "symmetry": "Au (∥ b)", "relative_intensity": 2, "raman_active": false, "kinetic_energy": "O 50%, Gd 32%, P 19%"}, {"frequency_cm-1": 131, "symmetry": "Bg", "relative_intensity": null, "raman_active": true, "kinetic_energy": "O 61%, P 27%"}, {"frequency_cm-1": 133, "symmetry": "Bu (⊥ b)", "relative_intensity": 2, "raman_active": false, "kinetic_energy": "O 79%"}, {"frequency_cm-1": 148, "symmetry": "Au (∥ b)", "relative_intensity": 2, "raman_active": false, "kinetic_energy": "O 49%, Gd 31%, P 20%"}, {"frequency_cm-1": 149, "symmetry": "Bu (⊥ b)", "relative_intensity": 0, "raman_active": false, "kinetic_energy": "O 65%, Gd 18%"}, {"frequency_cm-1": 149, "symmetry": "Ag", "relative_intensity": null, "raman_active": true, "kinetic_energy": "O 79%, P 19%"}, {"frequency_cm-1": 160, "symmetry": "Bu (⊥ b)", "relative_intensity": 6, "raman_active": false, "kinetic_energy": "Gd 42%, O 36%, P 20%"}, {"frequency_cm-1": 163, "symmetry": "Au (∥ b)", "relative_intensity": 1, "raman_active": false, "kinetic_energy": "O 73%, P 25%"}, {"frequency_cm-1": 163, "symmetry": "Bg", "relative_intensity": null, "raman_active": true, "kinetic_energy": "O 61%, P 23%"}, {"frequency_cm-1": 171, "symmetry": "Bu (⊥ b)", "relative_intensity": 3, "raman_active": false, "kinetic_energy": "Gd 43%, O 42%"}, {"frequency_cm-1": 173, "symmetry": "Au (∥ b)", "relative_intensity": 0, "raman_active": false, "kinetic_energy": "O 84%"}, {"frequency_cm-1": 178, "symmetry": "Bg", "relative_intensity": null, "raman_active": true, "kinetic_energy": "O 54%, Gd 27%, P 18%"}, {"frequency_cm-1": 186, "symmetry": "Ag", "relative_intensity": null, "raman_active": true, "kinetic_energy": "O 63%, P 35%"}, {"frequency_cm-1": 195, "symmetry": "Bu (⊥ b)", "relative_intensity": 0, "raman_active": false, "kinetic_energy": "O 88%"}, {"frequency_cm-1": 197, "symmetry": "Ag", "relative_intensity": null, "raman_active": true, "kinetic_energy": "O 81%"}, {"frequency_cm-1": 200, "symmetry": "Au (∥ b)", "relative_intensity": 0, "raman_active": false, "kinetic_energy": "O 79%, P 21%"}, {"frequency_cm-1": 210, "symmetry": "Bg", "relative_intensity": null, "raman_active": true, "kinetic_energy": "O 74%"}, {"frequency_cm-1": 221, "symmetry": "Ag", "relative_intensity": null, "raman_active": true, "kinetic_energy": "O 89%"}, {"frequency_cm-1": 221, "symmetry": "Au (∥ b)", "relative_intensity": 0, "raman_active": false, "kinetic_energy": "O 87%"}, {"frequency_cm-1": 261, "symmetry": "Bg", "relative_intensity": null, "raman_active": true, "kinetic_energy": "O 76%"}, {"frequency_cm-1": 275, "symmetry": "Bu (⊥ b)", "relative_intensity": 5, "raman_active": false, "kinetic_energy": "O 77%"}, {"frequency_cm-1": 280, "symmetry": "Ag", "relative_intensity": null, "raman_active": true, "kinetic_energy": "O 87%"}, {"frequency_cm-1": 282, "symmetry": "Au (∥ b)", "relative_intensity": 0, "raman_active": false, "kinetic_energy": "O 89%"}, {"frequency_cm-1": 305, "symmetry": "Bu (⊥ b)", "relative_intensity": 5, "raman_active": false, "kinetic_energy": "O 85%"}, {"frequency_cm-1": 308, "symmetry": "Bg", "relative_intensity": null, "raman_active": true, "kinetic_energy": "O 78%, Li 18%"}, {"frequency_cm-1": 314, "symmetry": "Bg", "relative_intensity": null, "raman_active": true, "kinetic_energy": "O 76%, Li 16%"}, {"frequency_cm-1": 318, "symmetry": "Ag", "relative_intensity": null, "raman_active": true, "kinetic_energy": "O 84%"}, {"frequency_cm-1": 322, "symmetry": "Au (∥ b)", "relative_intensity": 0, "raman_active": false, "kinetic_energy": "O 94%"}, {"frequency_cm-1": 335, "symmetry": "Au (∥ b)", "relative_intensity": 1, "raman_active": false, "kinetic_energy": "O 75%"}, {"frequency_cm-1": 335, "symmetry": "Bu (⊥ b)", "relative_intensity": 5, "raman_active": false, "kinetic_energy": "O 67%, Li 22%"}, {"frequency_cm-1": 335, "symmetry": "Ag", "relative_intensity": null, "raman_active": true, "kinetic_energy": "O 89%"}, {"frequency_cm-1": 343, "symmetry": "Bu (⊥ b)", "relative_intensity": 6, "raman_active": false, "kinetic_energy": "O 70%, Li 20%"}, {"frequency_cm-1": 357, "symmetry": "Bg", "relative_intensity": null, "raman_active": true, "kinetic_energy": "O 48%, Li 38%"}, {"frequency_cm-1": 357, "symmetry": "Au (∥ b)", "relative_intensity": 0, "raman_active": false, "kinetic_energy": "O 80%"}, {"frequency_cm-1": 382, "symmetry": "Ag", "relative_intensity": null, "raman_active": true, "kinetic_energy": "O 80%, P 20%"}, {"frequency_cm-1": 385, "symmetry": "Au (∥ b)", "relative_intensity": 0, "raman_active": false, "kinetic_energy": "O 85%"}, {"frequency_cm-1": 388, "symmetry": "Bu (⊥ b)", "relative_intensity": 3, "raman_active": false, "kinetic_energy": "Li 52%, O 43%"}, {"frequency_cm-1": 390, "symmetry": "Bg", "relative_intensity": null, "raman_active": true, "kinetic_energy": "O 55%, Li 41%"}, {"frequency_cm-1": 394, "symmetry": "Bu (⊥ b)", "relative_intensity": 9, "raman_active": false, "kinetic_energy": "O 60%, Li 27%"}, {"frequency_cm-1": 398, "symmetry": "Bg", "relative_intensity": null, "raman_active": true, "kinetic_energy": "O 66%, Li 23%"}, {"frequency_cm-1": 400, "symmetry": "Ag", "relative_intensity": null, "raman_active": true, "kinetic_energy": "O 85%"}, {"frequency_cm-1": 414, "symmetry": "Ag", "relative_intensity": null, "raman_active": true, "kinetic_energy": "O 72%, P 17%"}, {"frequency_cm-1": 427, "symmetry": "Bu (⊥ b)", "relative_intensity": 7, "raman_active": false, "kinetic_energy": "O 80%"}, {"frequency_cm-1": 432, "symmetry": "Au (∥ b)", "relative_intensity": 4, "raman_active": false, "kinetic_energy": "O 70%, P 29%"}, {"frequency_cm-1": 434, "symmetry": "Bg", "relative_intensity": null, "raman_active": true, "kinetic_energy": "O 94%"}, {"frequency_cm-1": 447, "symmetry": "Bg", "relative_intensity": null, "raman_active": true, "kinetic_energy": "O 48%, P 27%, Li 25%"}, {"frequency_cm-1": 452, "symmetry": "Ag", "relative_intensity": null, "raman_active": true, "kinetic_energy": "O 52%, Li 29%, P 18%"}, {"frequency_cm-1": 452, "symmetry": "Bu (⊥ b)", "relative_intensity": 5, "raman_active": false, "kinetic_energy": "O 53%, P 30%, Li 17%"}, {"frequency_cm-1": 464, "symmetry": "Au (∥ b)", "relative_intensity": 2, "raman_active": false, "kinetic_energy": "O 47%, Li 40%"}, {"frequency_cm-1": 472, "symmetry": "Au (∥ b)", "relative_intensity": 0, "raman_active": false, "kinetic_energy": "O 66%, P 30%"}, {"frequency_cm-1": 474, "symmetry": "Ag", "relative_intensity": null, "raman_active": true, "kinetic_energy": "O 57%, P 39%"}, {"frequency_cm-1": 497, "symmetry": "Bu (⊥ b)", "relative_intensity": 16, "raman_active": false, "kinetic_energy": "O 69%, P 28%"}, {"frequency_cm-1": 505, "symmetry": "Bg", "relative_intensity": null, "raman_active": true, "kinetic_energy": "O 60%, P 35%"}, {"frequency_cm-1": 507, "symmetry": "Bu (⊥ b)", "relative_intensity": 1, "raman_active": false, "kinetic_energy": "O 58%, P 34%"}, {"frequency_cm-1": 511, "symmetry": "Au (∥ b)", "relative_intensity": 43, "raman_active": false, "kinetic_energy": "O 55%, P 24%, Li 21%"}, {"frequency_cm-1": 523, "symmetry": "Bg", "relative_intensity": null, "raman_active": true, "kinetic_energy": "O 90%"}, {"frequency_cm-1": 525, "symmetry": "Ag", "relative_intensity": null, "raman_active": true, "kinetic_energy": "O 55%, P 24%, Li 21%"}, {"frequency_cm-1": 539, "symmetry": "Bu (⊥ b)", "relative_intensity": 5, "raman_active": false, "kinetic_energy": "O 86%"}, {"frequency_cm-1": 563, "symmetry": "Bg", "relative_intensity": null, "raman_active": true, "kinetic_energy": "O 64%, P 26%"}, {"frequency_cm-1": 572, "symmetry": "Au (∥ b)", "relative_intensity": 6, "raman_active": false, "kinetic_energy": "O 70%, P 29%"}, {"frequency_cm-1": 575, "symmetry": "Ag", "relative_intensity": null, "raman_active": true, "kinetic_energy": "O 71%, P 25%"}, {"frequency_cm-1": 591, "symmetry": "Ag", "relative_intensity": null, "raman_active": true, "kinetic_energy": "O 82%, P 17%"}, {"frequency_cm-1": 592, "symmetry": "Bu (⊥ b)", "relative_intensity": 0, "raman_active": false, "kinetic_energy": "O 67%, P 30%"}, {"frequency_cm-1": 596, "symmetry": "Au (∥ b)", "relative_intensity": 0, "raman_active": false, "kinetic_energy": "O 80%, P 17%"}, {"frequency_cm-1": 596, "symmetry": "Bg", "relative_intensity": null, "raman_active": true, "kinetic_energy": "O 68%, P 30%"}, {"frequency_cm-1": 679, "symmetry": "Au (∥ b)", "relative_intensity": 0, "raman_active": false, "kinetic_energy": "O 63%, P 36%"}, {"frequency_cm-1": 693, "symmetry": "Ag", "relative_intensity": null, "raman_active": true, "kinetic_energy": "O 64%, P 36%"}, {"frequency_cm-1": 720, "symmetry": "Bg", "relative_intensity": null, "raman_active": true, "kinetic_energy": "P 56%, O 44%"}, {"frequency_cm-1": 726, "symmetry": "Bu (⊥ b)", "relative_intensity": 4, "raman_active": false, "kinetic_energy": "P 53%, O 47%"}, {"frequency_cm-1": 750, "symmetry": "Bu (⊥ b)", "relative_intensity": 7, "raman_active": false, "kinetic_energy": "O 52%, P 47%"}, {"frequency_cm-1": 767, "symmetry": "Bg", "relative_intensity": null, "raman_active": true, "kinetic_energy": "O 57%, P 42%"}, {"frequency_cm-1": 796, "symmetry": "Ag", "relative_intensity": null, "raman_active": true, "kinetic_energy": "P 75%, O 25%", "motion": "stretches P–O"}, {"frequency_cm-1": 807, "symmetry": "Au (∥ b)", "relative_intensity": 2, "raman_active": false, "kinetic_energy": "P 72%, O 28%", "motion": "stretches P–O"}, {"frequency_cm-1": 917, "symmetry": "Ag", "relative_intensity": null, "raman_active": true, "kinetic_energy": "O 86%", "motion": "stretches P–O"}, {"frequency_cm-1": 917, "symmetry": "Au (∥ b)", "relative_intensity": 54, "raman_active": false, "kinetic_energy": "O 87%", "motion": "stretches P–O"}, {"frequency_cm-1": 1002, "symmetry": "Bu (⊥ b)", "relative_intensity": 12, "raman_active": false, "kinetic_energy": "O 78%, P 22%", "motion": "stretches P–O"}, {"frequency_cm-1": 1007, "symmetry": "Bg", "relative_intensity": null, "raman_active": true, "kinetic_energy": "O 79%, P 21%", "motion": "stretches P–O"}, {"frequency_cm-1": 1032, "symmetry": "Bu (⊥ b)", "relative_intensity": 100, "raman_active": false, "kinetic_energy": "O 77%, P 23%", "motion": "stretches P–O"}, {"frequency_cm-1": 1044, "symmetry": "Bg", "relative_intensity": null, "raman_active": true, "kinetic_energy": "O 73%, P 27%", "motion": "stretches P–O"}, {"frequency_cm-1": 1067, "symmetry": "Au (∥ b)", "relative_intensity": 3, "raman_active": false, "kinetic_energy": "O 93%", "motion": "stretches P–O"}, {"frequency_cm-1": 1068, "symmetry": "Ag", "relative_intensity": null, "raman_active": true, "kinetic_energy": "O 96%", "motion": "stretches P–O"}, {"frequency_cm-1": 1076, "symmetry": "Au (∥ b)", "relative_intensity": 19, "raman_active": false, "kinetic_energy": "O 76%, P 24%", "motion": "stretches P–O"}, {"frequency_cm-1": 1081, "symmetry": "Ag", "relative_intensity": null, "raman_active": true, "kinetic_energy": "O 73%, P 27%", "motion": "stretches P–O"}, {"frequency_cm-1": 1099, "symmetry": "Bg", "relative_intensity": null, "raman_active": true, "kinetic_energy": "O 78%, P 22%", "motion": "stretches P–O"}, {"frequency_cm-1": 1104, "symmetry": "Bu (⊥ b)", "relative_intensity": 5, "raman_active": false, "kinetic_energy": "O 78%, P 22%", "motion": "stretches P–O"}, {"frequency_cm-1": 1118, "symmetry": "Bu (⊥ b)", "relative_intensity": 12, "raman_active": false, "kinetic_energy": "O 79%, P 21%", "motion": "stretches P–O"}, {"frequency_cm-1": 1125, "symmetry": "Bg", "relative_intensity": null, "raman_active": true, "kinetic_energy": "O 77%, P 23%", "motion": "stretches P–O"}, {"frequency_cm-1": 1157, "symmetry": "Au (∥ b)", "relative_intensity": 0, "raman_active": false, "kinetic_energy": "O 71%, P 29%", "motion": "stretches P–O"}, {"frequency_cm-1": 1175, "symmetry": "Ag", "relative_intensity": null, "raman_active": true, "kinetic_energy": "O 69%, P 31%", "motion": "stretches P–O"}, {"frequency_cm-1": 1215, "symmetry": "Bg", "relative_intensity": null, "raman_active": true, "kinetic_energy": "O 56%, P 44%", "motion": "stretches P–O"}, {"frequency_cm-1": 1218, "symmetry": "Bu (⊥ b)", "relative_intensity": 7, "raman_active": false, "kinetic_energy": "O 56%, P 44%", "motion": "stretches P–O"}, {"frequency_cm-1": 1224, "symmetry": "Ag", "relative_intensity": null, "raman_active": true, "kinetic_energy": "O 57%, P 43%", "motion": "stretches P–O"}, {"frequency_cm-1": 1238, "symmetry": "Bu (⊥ b)", "relative_intensity": 89, "raman_active": false, "kinetic_energy": "O 53%, P 47%", "motion": "stretches P–O"}, {"frequency_cm-1": 1241, "symmetry": "Ag", "relative_intensity": null, "raman_active": true, "kinetic_energy": "O 55%, P 45%", "motion": "stretches P–O"}, {"frequency_cm-1": 1242, "symmetry": "Au (∥ b)", "relative_intensity": 23, "raman_active": false, "kinetic_energy": "O 55%, P 45%", "motion": "stretches P–O"}, {"frequency_cm-1": 1253, "symmetry": "Bg", "relative_intensity": null, "raman_active": true, "kinetic_energy": "O 53%, P 46%", "motion": "stretches P–O"}, {"frequency_cm-1": 1319, "symmetry": "Au (∥ b)", "relative_intensity": 0, "raman_active": false, "kinetic_energy": "O 56%, P 44%", "motion": "stretches P–O"}]}, "structure": {"cell": {"a": 16.359, "b": 7.04, "c": 9.668, "beta": 126.28}, "sites": [["Li", "4e", 0, 0.2048, 0.25], ["Gd", "4e", 0, 0.7018, 0.25], ["P", "8f", 0.1377, 0.0549, 0.614], ["P", "8f", 0.1471, 0.3464, 0.1973], ["O", "8f", 0.0649, 0.0049, 0.4277], ["O", "8f", 0.0716, 0.41, 0.2269], ["O", "8f", 0.1136, 0.2187, 0.6815], ["O", "8f", 0.1289, 0.3846, 0.03], ["O", "8f", 0.1579, 0.1219, 0.233], ["O", "8f", 0.2445, 0.082, 0.6456]], "relaxed_in": "r²SCAN", "starting_structure": "a calculated one from the Materials Project"}, "ground_state": {"method": "r²SCAN", "program": "dft", "energy_above_hull_meV_per_atom": 0, "magnetic_order": "ferromagnetic", "kind_of_order_is_decided_in_this_method": false}, "notes_on_the_results": {"notes": ["The second strongest line, at 1238 cm⁻¹, is 89% as strong as the strongest, so a small error could make them change places.", "The Born charges, as means over directions and each element's atoms, are 1.09 for Li, 4.10 for Gd, 3.67 for P and −1.66 for O. A line's dipole needn't follow from the mean Born charges, since their principal values run from −3.43 to −0.89 for O.", "The remaining notes are on the crystal's structure and ground state.", "The magnetic order is undecided, since the lowest states are too close to rank with confidence."]}, "run_times": {"this_property": ["r²SCAN finite-difference Γ-point phonons with their ground state (36 atoms, 24 k-points, spin-polarised): 12 min on 16 vCPUs (AMD EPYC).", "r²SCAN single point with Berry-phase polarisation, 55 runs (36 atoms, 4×4×4 k-mesh, spin-polarised): 21 to 60 s each on 16 vCPUs (AMD EPYC), summing to 46 min.", "HSE06 single point (36 atoms, 8 k-points, spin-polarised): 33 s on 16 vCPUs (AMD EPYC).", "HSE06 DFPT permittivity and Born charges with their ground state (36 atoms, 8 k-points, further k-points of its own for the field's response, spin-polarised): 3.9 min on 32 vCPUs (AMD EPYC).", "Together these used 18 vCPU-hours."]}}